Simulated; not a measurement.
{"guest": "B", "face": "δ-Ni₂Si(100)", "about": "B in place of Si, from the face inwards. That bears on whether it gathers at the face of a growing film of Ni2Si, or is buried in it. The face was cut from the crystal with a = 5.02, b = 3.71, c = 7.04 Å, with Ni outermost.", "method": "Plane-wave PAW DFT in VASP 6.6.1, with its usual datasets at 450 eV. rev-vdW-DF2 made the structures, from the proposals of the learned potential PET-MAD. RPBE, BEEF-vdW and r²SCAN+rVV10 are single points on those, with all lengths scaled to each one's own lattice. The face is an ideal one, in a small cell with no other defect, and energies are electronic unless they say otherwise. The slab is Ni40Si20, 11.9 Å thick with its lowest 24 atoms held, in a cell of 0.52 nm² by 25.6 Å. Its k-mesh is 3×3 for structures and 4×5 shifted for energies, which are extrapolated from a Gaussian smearing of 0.2 eV, and have a dipole correction. The slab's runs have no spin, and each state was tested for a magnet from one start in rev-vdW-DF2. As the clean slab relaxed, an atom moved by 0.44 Å from the ideal cut. Against rev-vdW-DF2's, lengths are +1.2% in RPBE, +0.7% in BEEF-vdW, -0.9% in r²SCAN+rVV10. The guest is counted from BH3 less 3/2 H2, in the gas, and the atom that it replaces from solid Si, which needn't be in equilibrium with this compound.", "search": "One Si atom was replaced in each of 3 of its planes. At each site, PET-MAD relaxed 32 starts up to 1.5 Å off the site, and DFT the lowest one or two that stayed within 2.4 Å of it and left the other atoms on theirs. Any structure in which whole planes of the film had slid was set aside, even if lower, since these values are for the unfaulted film. The guest may be lower between the atoms, on top of the face, or where a neighbour has filled the site, none of which is sought here, and nor is any barrier.", "known_errors": ["Our check against measurements, mostly quoted ones, had only lone atoms in pure metals, with no halogen and only two on a lattice site. It added the interstitials' zero-point energies. For the deepest H's energy against the enthalpy of solution in the bulk, in 14 cases (H), rev-vdW-DF2 was off by a mean 0.11 eV (24% of their mean size), and by 21% in the changes between them, which met our mark. The first figure is 42% in RPBE, 52% in BEEF-vdW and 23% in r²SCAN+rVV10. For the face's state against the deepest, beside the enthalpy of segregation, in 15 cases (C, S, Si and H), rev-vdW-DF2 was off by a mean 0.29 eV (23% of their mean size), and by 56% in the changes between them, which missed our mark. The first figure is 25% in RPBE, 25% in BEEF-vdW and 30% in r²SCAN+rVV10. Those on a lattice site were off by 0.70 eV (50%) and 0.75 eV (79%), against measurements that we had marked beforehand as weak.", "In random samples, the differences between a case's states and tops moved by a mean 0.01 eV (1% of their mean size) and at most 0.10 eV, in 174 cases, with two more k-points each way in rev-vdW-DF2. Lone atoms' formation energies then moved by a mean 0.01 eV (1% of their mean size) and at most 0.14 eV, in 171 cases. The Bader charges' grid wasn't tested.", "Our DFT code, a second code with its own datasets, differed on the energies between states and tops by a mean 0.02 eV (1% of their mean size) and at most 0.14 eV, in 122 cases, and in r²SCAN+rVV10 by a mean 0.02 eV (1% of their mean size) and at most 0.15 eV, in 122 cases. It didn't repeat the formation energies.", "On lattice sites, a larger slab moved those differences in rev-vdW-DF2 by a mean 0.11 eV (13% of their mean size) and at most 0.53 eV, in 18 cases, and the formation energies by a mean 0.09 eV (5% of their mean size) and at most 0.59 eV, in 20 cases.", "Between the atoms, a larger slab moved those differences in rev-vdW-DF2 by a mean 0.08 eV (4% of their mean size) and at most 0.37 eV, in 9 cases, and the formation energies by a mean 0.05 eV (4% of their mean size) and at most 0.20 eV, in 9 cases.", "With three times the starts, on the same potential, 1 of 119 states and 1 of 15 tops were new or over 0.05 eV lower."], "sites": [{"site_under_the_outermost_atoms_Å": 0.6, "the_guest_lies": "in the site", "formation_energy_eV": {"rev-vdW-DF2": 0.45, "RPBE": 0.7, "BEEF-vdW": 0.65, "r²SCAN+rVV10": 0.52, "range": "0.25 eV, 43% of their mean size", "signs": "agree"}, "energy_over_that_at_3.5_Å_eV": {"rev-vdW-DF2": 0.29, "RPBE": 0.28, "BEEF-vdW": 0.29, "r²SCAN+rVV10": 0.27, "range": "0.02 eV, 7% of their mean size", "signs": "agree"}, "in_rev-vdW-DF2": {"move_off_the_site_Å": 0.34, "height_over_the_clean_face's_outermost_atoms_Å": -0.66, "nearest_neighbours_Å": {"Ni": [2.06, 2.06, 2.07, 2.11, 2.11]}, "bader_charge_e": -0.14, "largest_move_of_a_film_atom_Å": 0.38, "it_and_its_neighbours_Å": "B 0.00 0.00 -0.66; Ni -1.62 1.13 -0.05; Ni 0.02 -1.97 -0.05; Ni -1.72 -0.91 -1.35; Ni 2.02 -0.64 -0.72; Ni 0.61 2.02 -0.72"}}, {"site_under_the_outermost_atoms_Å": 3.1, "the_guest_lies": "in the site", "formation_energy_eV": {"rev-vdW-DF2": 0.22, "RPBE": 0.52, "BEEF-vdW": 0.46, "r²SCAN+rVV10": 0.35, "range": "0.30 eV, 77% of their mean size", "signs": "agree"}, "energy_over_that_at_3.5_Å_eV": {"rev-vdW-DF2": 0.06, "RPBE": 0.1, "BEEF-vdW": 0.1, "r²SCAN+rVV10": 0.1, "range": "0.04 eV, of values near zero", "signs": "agree"}, "in_rev-vdW-DF2": {"move_off_the_site_Å": 0.2, "height_over_the_clean_face's_outermost_atoms_Å": -2.98, "nearest_neighbours_Å": {"Ni": [2.15, 2.17, 2.17, 2.17, 2.19, 2.22, 2.22, 2.25]}, "bader_charge_e": -0.11, "largest_move_of_a_film_atom_Å": 0.27, "it_and_its_neighbours_Å": "B 0.00 0.00 -2.98; Ni -0.09 -0.05 -5.13; Ni -1.85 -0.98 -2.42; Ni -1.72 1.12 -3.69; Ni -0.05 -2.05 -3.69; Ni -0.25 -0.13 -0.81; Ni 1.56 -1.20 -1.95; Ni -0.11 1.97 -1.95; Ni 1.99 1.05 -3.07"}}, {"site_under_the_outermost_atoms_Å": 3.5, "the_guest_lies": "in the site", "formation_energy_eV": {"rev-vdW-DF2": 0.16, "RPBE": 0.43, "BEEF-vdW": 0.36, "r²SCAN+rVV10": 0.25, "range": "0.27 eV, 90% of their mean size", "signs": "agree"}, "in_rev-vdW-DF2": {"move_off_the_site_Å": 0.26, "height_over_the_clean_face's_outermost_atoms_Å": -3.74, "nearest_neighbours_Å": {"Ni": [2.02, 2.16, 2.18, 2.18, 2.18, 2.2, 2.2]}, "bader_charge_e": -0.08, "largest_move_of_a_film_atom_Å": 0.47, "it_and_its_neighbours_Å": "B 0.00 0.00 -3.74; Ni -0.07 -0.04 -1.72; Ni 1.91 1.01 -3.57; Ni -0.17 1.88 -4.82; Ni -1.82 -0.96 -4.45; Ni 1.46 -1.20 -4.82; Ni -0.11 -2.10 -3.11; Ni -1.80 1.10 -3.11"}}], "doubts": ["Some of these results are doubtful; see the notes after them."], "notes_on_the_results": {"doubts": ["The clean slab may be a magnet, as its test with spin gave no usable energy."]}, "run_times": ["rev-vdW-DF2 single points on a crystal at several volumes in VASP, 2 runs (2 to 12 atoms): 395 to 1,033 s each on 16 vCPUs (AMD EPYC).", "RPBE single points on a crystal at several volumes in VASP, 2 runs (2 to 12 atoms): 23 to 621 s each on 16 vCPUs (AMD EPYC).", "BEEF-vdW single points on a crystal at several volumes in VASP, 2 runs (2 to 12 atoms): 395 to 1,097 s each on 16 vCPUs (AMD EPYC).", "r²SCAN+rVV10 single points on a crystal at several volumes in VASP, 2 runs (2 to 12 atoms): 367 to 1,146 s each on 16 vCPUs (AMD EPYC).", "a search with the learned potential PET-MAD, 4 runs (60 atoms): 54 to 72 s each on 16 vCPUs (AMD EPYC, Intel Xeon).", "rev-vdW-DF2 relaxation of a slab in VASP, with the learned potential PET-MAD choosing the steps, 6 runs (60 atoms): 387 to 1,493 s each on 16 vCPUs (AMD EPYC, Intel Xeon).", "rev-vdW-DF2 single point on a slab in VASP, with Bader's charges by critic2, 4 runs (60 atoms): 460 to 796 s each on 16 vCPUs (AMD EPYC).", "RPBE, BEEF-vdW and r²SCAN+rVV10 single points on a slab in VASP, 4 runs (60 atoms): 1,816 to 3,356 s each on 16 vCPUs (AMD EPYC, Intel Xeon).", "rev-vdW-DF2 test for spin in VASP, 4 runs (60 atoms): 3,344 to 6,315 s each on 16 vCPUs (AMD EPYC, Intel Xeon).", "rev-vdW-DF2 relaxation of a molecule, and its single points in four functionals, in VASP, 2 runs (2 to 4 atoms): 132 to 462 s each on 16 vCPUs (AMD EPYC)."]}